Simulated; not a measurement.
{"formula": "La2RhPt9", "space_group": "Cmmm", "property": "optical response and colour of a metal", "method": {"name": "r²SCAN", "program": "dft", "known_error": "In our tests on 21 metals, its reflectance near 633 nm missed the measured one by 4 percentage points in the median, but by 19 to 28 in copper, TiN and AuAl₂, and in an earlier test by 38 in VN."}, "notes": ["The spectrum is that of independent particles, without local fields or spin–orbit coupling. The free electrons' damping isn't calculated, but taken as 0.1 eV. The transitions between bands are smeared by 0.1 eV, and their lifetimes, which would smooth peaks and dips, are left out.", "A reflectance is a flat surface's at normal incidence, and the colour is that of its mirror reflection in daylight. They and ε are means over polarisations. The film is free-standing and has that mean ε, and the sunlight is AM1.5G. The sphere is far smaller than the wavelength, and a value for a range is a mean over photon energy.", "r²SCAN misplaces the f levels of La, so the transitions from or to them are unreliable.", "The lowest plasmon is taken as the first energy at which ε₁ rises through zero with an ε₂ under 2, or under 5 if that zero is sharp."], "structure": {"cell": {"a": 5.423, "b": 9.35, "c": 8.77}, "sites": [["La", "4k", 0, 0, 0.2473], ["Rh", "2b", 0.5, 0, 0], ["Pt", "2c", 0.5, 0, 0.5], ["Pt", "4e", 0.25, 0.25, 0], ["Pt", "4f", 0.25, 0.25, 0.5], ["Pt", "8n", 0, 0.3353, 0.2485]], "relaxed_in": "r²SCAN", "starting_structure": "a guess, made by putting other elements into another crystal's structure, and relaxing or resizing it with learned potentials"}, "values": {"unscreened_plasma_energy_of_free_electrons_eV": 4.46, "least_unscreened_plasma_energy_over_polarisations_eV": 3.87, "polarisation_of_plasmon_and_onset": "along c", "lowest_plasmon_eV": null, "interband_onset_eV": null, "reflectance_percent": {"450 nm": 59, "550 nm": 63, "633 nm": 63, "650 nm": 63}, "permittivity_at_633_nm": {"ε1": -7.4, "ε2": 26}, "interband_ε2": {"0.5 eV": 84, "0.75 eV": 52, "1 eV": 47, "1.25 eV": 42, "1.5 eV": 32, "2 eV": 25, "3 eV": 15, "5 eV": 7.7}, "plasmonic_quality_−ε1/ε2_at_633_nm": 0.29, "colour_CIELAB": {"L*": 83, "a*": -1, "b*": 3, "C*": 3}, "sunlight_absorbed_by_an_opaque_piece_percent": 35, "daylight_through_a_10_nm_film_percent": 19, "width_of_hyperbolic_range_eV": 0.0, "absorption_of_a_small_sphere_in_water_um2_per_um3": {"400 to 700 nm": 13, "700 to 1350 nm": 3.9}, "mean_interband_ε2_from_800_to_2500_nm": 48}, "ground_state": {"method": "r²SCAN", "program": "dft", "energy_above_hull_meV_per_atom": 0, "magnetic_order": "none"}, "notes_on_the_results": {"notes": ["The free electrons' plasma energy is 4.46 eV (3.9 along a, 4.0 along b and 5.3 along c). The plasmon is given for light polarised along c, where the crystal conducts best. That polarisation's ε₁ first rises through zero at 6.96 eV, but with an ε₂ of 3.1 that is too damped to count as a plasmon. With such a loss a zero counts only if its width is under a fifth of its energy, and this one's width is 1.94 eV. That polarisation has no plasmon up to 24 eV.", "For light polarised along c, the ε₂ of the transitions between bands is already over 1 at 0.3 eV, the lowest energy that is looked at, so no onset is given.", "At 633 nm, by axis, ε is 1.0 + 26i along a, −1.2 + 24i along b and −22 + 27i along c. Depending on the polarisation, it reflects 57% along a, 57% along b and 75% along c, a contrast of 18 points.", "The absorption of a small sphere of it in water has no strong, clear peak between 0.5 and 5 eV, but rises to 71 μm² per μm³ by 5 eV. The sphere's plasmon needs ε₁ near −3.5 and a small ε₂.", "From 1.50 eV to 2.12 eV, ε₁ is negative for one polarisation and positive for another, and that is the widest of several such stretches. But to count as hyperbolic it has to be larger in size than ε₂ in both, and no such range is 0.05 eV wide. Within that stretch it comes nearest at 1.80 eV, where ε is 1.5 + 27i along a, −0.64 + 25i along b and −20 + 32i along c."]}, "run_times": {"this_property": ["r²SCAN single point with independent-particle optics (12 atoms, 288 k-points, 144-point k-mesh for the optics, 241 bands, k·p interpolation between the k-points): 5.8 min on 4 vCPUs (AMD EPYC)."]}}